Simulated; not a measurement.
{"pair": "Sc–Zr", "atomic_numbers": [21, 40], "series": ["Short-range repulsion between Sc and another atom", "Short-range repulsion between Zr and another atom"], "about": "The energy of two neutral atoms as they're pushed together, over that of the separate atoms in the same method. It sets how an ion scatters and slows in plasma etching, sputtering and implantation. Each value is that of the lowest electronic state found with the nuclei at rest. A real collision can be too fast to stay in that state, and can eject electrons, and in a solid the neighbours change the last few eV.", "method": "All-electron calculations in PySCF, spin-unrestricted, with scalar relativity (spin-free X2C), Gaussian nuclei, density fitting and no spin–orbit coupling. The basis is Dyall's uncontracted all-electron triple-zeta one, to which we added even-tempered diffuse functions, and d and f functions in its gaps. It has no counterpoise correction. Of the functionals, r²SCAN is the main one, and only ωB97M-V has a term for dispersion.", "search": "At each distance r²SCAN searched the spins and the numbers of filled σ, π, δ and φ orbitals, in the like double-zeta basis, with real orbitals and the symmetry C2v. It moved one electron at a time, tried the neighbouring distances' configurations and orbitals, and tried opposite spins on the two atoms. The other methods ranked up to twelve of its configurations within 2 eV of its lowest, in that basis. Its own lowest few and each of theirs were then run in the triple-zeta basis, where each method gives its lowest. They all start from r²SCAN's orbitals, so they can miss a state that it puts higher or lacks, as where Hartree–Fock would part the two spins further, or slide into another of the same symmetry. No solution's stability was tested, so one may be a saddle point, and too high. For each free atom, up to eight within 2 eV were run in every method. A d-block atom was also run from every high-spin filling of its s and d orbitals, and of their hybrids. Under about 100 eV, Hartree–Fock then made a like search of its own for the pair, and gives the lower of its two results. MP2 and CCSD(T) weren't run on that search's states.", "correlated_methods": "CCSD(T) is unrestricted MP2 in the triple-zeta basis, plus the difference between CCSD(T) and MP2 in the double-zeta one, without its highest empty orbitals. For the pair it's the lowest over the configurations that are lowest in r²SCAN, ωB97M-V or MP2. A run with an amplitude over 0.6 has broken down, and isn't counted, for the pair or for an atom. CCSD(T) also needs the same Hartree–Fock determinant in both bases. So under 100 eV it isn't given where a jump in the difference between their MP2 correlation energies suggests otherwise, as at about 0.2% of points. MP2 and CCSD(T) correlate the outer 33 of the 61 electrons, and are given only at distances where a gap still lies between those and the rest. In MP2 tests of four heavy pairs that freeze shallow shells, that raised the repulsion by up to 4% at 20 to 110 eV, and by up to 16% at a few eV.", "formulas": "ZBL, Kr–C and Molière aren't calculations of this pair. They're the general screened Coulomb formulas that simulators of sputtering and implantation use, with the last two on Firsov's screening length, as in SDTrimSP's manual (Mutzke et al., report IPP 2019-02).", "numerical_checks": "A sample of 89 pairs was searched again, about twice as widely. Atoms with open d shells are the hardest to search, and there is one such atom in 39 of those pairs, and two in 14. Of the sample's 1845 distances, the second search was over 0.05 eV lower at 5 (at worst by 0.08 eV, for Mg–La at 2.2 Å, or 4% of its energy of 2.11 eV), and the first at 4 (at worst by 0.12 eV, for Br–Zr at 2 Å, or 7.1% of its energy of -1.67 eV). At 24 test geometries of 12 pairs, a much finer grid, exact integrals on the same density, and dropping fewer nearly dependent functions each moved r²SCAN's repulsion by at most 0.004 eV, and at most 0.7%.", "lab_check": "This sort of pair hasn't been checked against measurements, which we have only for pairs of noble gases. Pairs of noble gases missed our check against 26 curves of 14 pairs, which were fitted to the scattering of fast beams between 1954 and 1974, and mostly come from one review (Leonas, Sov. Phys. Usp. 15, 266 (1973)). At the middles of those curves, from 0.4 to 78 eV, r²SCAN's closest approach is off by a mean 5.4% (the mark was 5%, the signed mean is +3.7% and the worst 13%), CCSD(T)'s by 5.4% and the ZBL formula's by 9.7%. In its changes between pairs, of a mean 0.61 Å, r²SCAN is off by 21% (the mark was a third), with the right sign in 219 of the 222 over 0.1 Å.", "doubts": ["CCSD(T) puts the free Zr atom's configuration that is lowest in r²SCAN 0.7 eV over another. So the two methods' curves end in unlike atoms, and r²SCAN's last few eV are less sure, as are the formulas' errors against them.", "Some of these results are doubtful; see the notes after them."], "free_atoms_in_r²SCAN": {"Sc": {"spin": 1, "highest_filled_level_eV": -3.69}, "Zr": {"spin": 4, "highest_filled_level_eV": -3.19, "spin_in_other_methods": {"LDA": 2, "ωB97M-V": 2, "Hartree–Fock": 2, "MP2": 2, "CCSD(T)": 2}}}, "energies_eV": [{"distance_Å": 0.25, "r²SCAN": 8892.6, "LDA": 8871.3, "PBE0": 8888.2, "ωB97M-V": 8893.6, "Hartree–Fock": 8904.4, "ZBL": 8947.9, "Kr–C": 8870.1, "Molière": 8847.1}, {"distance_Å": 0.3, "r²SCAN": 5876.3, "LDA": 5858.2, "PBE0": 5872.7, "ωB97M-V": 5877.7, "Hartree–Fock": 5886.8, "ZBL": 5815.8, "Kr–C": 5811.3, "Molière": 5992.6}, {"distance_Å": 0.35, "r²SCAN": 4056.5, "LDA": 4041.2, "PBE0": 4053.7, "ωB97M-V": 4057.5, "Hartree–Fock": 4067.0, "ZBL": 3944.6, "Kr–C": 3964.1, "Molière": 4248.5}, {"distance_Å": 0.4, "r²SCAN": 2791.8, "LDA": 2779.7, "PBE0": 2789.8, "ωB97M-V": 2792.8, "Hartree–Fock": 2799.1, "MP2": 2794.4, "CCSD(T)": 2795.8, "ZBL": 2766.0, "Kr–C": 2788.4, "Molière": 3110.7}, {"distance_Å": 0.45, "r²SCAN": 1990.1, "LDA": 1980.1, "PBE0": 1988.8, "ωB97M-V": 1991.2, "Hartree–Fock": 1996.9, "MP2": 1991.6, "CCSD(T)": 1993.2, "ZBL": 1992.2, "Kr–C": 2010.3, "Molière": 2331.4}, {"distance_Å": 0.5, "r²SCAN": 1466.5, "LDA": 1457.5, "PBE0": 1465.7, "ωB97M-V": 1467.7, "Hartree–Fock": 1474.2, "MP2": 1467.5, "CCSD(T)": 1469.5, "ZBL": 1466.8, "Kr–C": 1479.2, "Molière": 1777.8}, {"distance_Å": 0.6, "r²SCAN": 848.3, "LDA": 840.8, "PBE0": 847.9, "ωB97M-V": 849.5, "Hartree–Fock": 856.9, "MP2": 848.5, "CCSD(T)": 851.1, "ZBL": 837.2, "Kr–C": 841.4, "Molière": 1072.2}, {"distance_Å": 0.7, "r²SCAN": 514.3, "LDA": 508.3, "PBE0": 514.0, "ωB97M-V": 515.3, "Hartree–Fock": 522.1, "MP2": 514.5, "CCSD(T)": 516.9, "ZBL": 503.5, "Kr–C": 503.9, "Molière": 668.5}, {"distance_Å": 0.8, "r²SCAN": 315.0, "LDA": 309.8, "PBE0": 314.8, "ωB97M-V": 315.9, "Hartree–Fock": 322.8, "MP2": 315.0, "CCSD(T)": 317.3, "ZBL": 314.7, "Kr–C": 313.7, "Molière": 426.4}, {"distance_Å": 0.9, "r²SCAN": 193.4, "LDA": 188.8, "PBE0": 193.4, "ωB97M-V": 194.6, "Hartree–Fock": 201.8, "MP2": 193.1, "CCSD(T)": 195.6, "ZBL": 202.7, "Kr–C": 201.2, "Molière": 276.5}, {"distance_Å": 1.0, "r²SCAN": 122.9, "LDA": 119.0, "PBE0": 122.9, "ωB97M-V": 124.2, "Hartree–Fock": 130.6, "MP2": 122.8, "CCSD(T)": 125.1, "ZBL": 133.8, "Kr–C": 132.0, "Molière": 181.6}, {"distance_Å": 1.1, "r²SCAN": 78.41, "LDA": 75.13, "PBE0": 78.54, "ωB97M-V": 79.73, "Hartree–Fock": 85.71, "MP2": 78.37, "CCSD(T)": 80.58, "ZBL": 90.17, "Kr–C": 88.07, "Molière": 120.5}, {"distance_Å": 1.2, "r²SCAN": 50.35, "LDA": 47.14, "PBE0": 50.32, "ωB97M-V": 51.31, "Hartree–Fock": 57.2, "MP2": 50.03, "CCSD(T)": 52.25, "ZBL": 61.89, "Kr–C": 59.58, "Molière": 80.58}, {"distance_Å": 1.3, "r²SCAN": 32.0, "LDA": 28.94, "PBE0": 31.91, "ωB97M-V": 32.89, "Hartree–Fock": 38.3, "MP2": 31.53, "CCSD(T)": 33.72, "ZBL": 43.18, "Kr–C": 40.74, "Molière": 54.29}, {"distance_Å": 1.4, "r²SCAN": 19.88, "LDA": 17.01, "PBE0": 19.81, "ωB97M-V": 20.74, "Hartree–Fock": 25.76, "MP2": 19.35, "CCSD(T)": 21.44, "ZBL": 30.59, "Kr–C": 28.09, "Molière": 36.79}, {"distance_Å": 1.5, "r²SCAN": 11.81, "LDA": 8.993, "PBE0": 11.68, "ωB97M-V": 12.48, "Hartree–Fock": 17.4, "MP2": 11.21, "CCSD(T)": 13.07, "ZBL": 21.97, "Kr–C": 19.51, "Molière": 25.06}, {"distance_Å": 1.6, "r²SCAN": 6.41, "LDA": 3.803, "PBE0": 6.329, "ωB97M-V": 7.098, "Hartree–Fock": 11.9, "MP2": 5.939, "CCSD(T)": 7.562, "ZBL": 15.98, "Kr–C": 13.62, "Molière": 17.15}, {"distance_Å": 1.8, "r²SCAN": 0.937, "LDA": -1.3, "PBE0": 0.976, "ωB97M-V": 1.68, "Hartree–Fock": 5.707, "MP2": 0.539, "CCSD(T)": 1.949, "ZBL": 8.752, "Kr–C": 6.733, "Molière": 8.119}, {"distance_Å": 2.0, "r²SCAN": -0.985, "LDA": -3.055, "PBE0": -0.96, "ωB97M-V": -0.204, "Hartree–Fock": 3.22, "MP2": -1.558, "CCSD(T)": -0.332, "ZBL": 4.984, "Kr–C": 3.376, "Molière": 3.892}, {"distance_Å": 2.2, "r²SCAN": -1.525, "LDA": -3.42, "PBE0": -1.43, "ωB97M-V": -0.642, "Hartree–Fock": 1.71, "MP2": -0.259, "CCSD(T)": -0.506, "ZBL": 2.93, "Kr–C": 1.711, "Molière": 1.885}], "closest_approach": {"about": "The turning point of a head-on collision with that energy in the centre-of-mass frame, by interpolating each method's energies.", "values": [{"energy_eV": 1, "distance_Å": {"r²SCAN": 1.796, "LDA": 1.685, "PBE0": 1.798, "ωB97M-V": 1.848, "MP2": 1.773, "CCSD(T)": 1.85, "ZBL": 2.635, "Kr–C": 2.36, "Molière": 2.377}, "formulas'_errors_in_%_of_r²SCAN's_distance": {"ZBL": 46.7, "Kr–C": 31.4, "Molière": 32.3}, "of_the_methods_but_Hartree–Fock": {"spread_in_%_of_r²SCAN's_distance": 9.2, "against_ZBL": "all stop the atoms closer together"}}, {"energy_eV": 3, "distance_Å": {"r²SCAN": 1.699, "LDA": 1.621, "PBE0": 1.699, "ωB97M-V": 1.729, "Hartree–Fock": 2.023, "MP2": 1.685, "CCSD(T)": 1.747, "ZBL": 2.191, "Kr–C": 2.035, "Molière": 2.072}, "formulas'_errors_in_%_of_r²SCAN's_distance": {"ZBL": 28.9, "Kr–C": 19.7, "Molière": 21.9}, "of_the_methods_but_Hartree–Fock": {"spread_in_%_of_r²SCAN's_distance": 7.4, "against_ZBL": "all stop the atoms closer together"}}, {"energy_eV": 10, "distance_Å": {"r²SCAN": 1.529, "LDA": 1.485, "PBE0": 1.527, "ωB97M-V": 1.541, "Hartree–Fock": 1.645, "MP2": 1.519, "CCSD(T)": 1.55, "ZBL": 1.754, "Kr–C": 1.687, "Molière": 1.744}, "formulas'_errors_in_%_of_r²SCAN's_distance": {"ZBL": 14.8, "Kr–C": 10.3, "Molière": 14.1}, "of_the_methods_but_Hartree–Fock": {"spread_in_%_of_r²SCAN's_distance": 4.3, "against_ZBL": "all stop the atoms closer together"}}, {"energy_eV": 30, "distance_Å": {"r²SCAN": 1.314, "LDA": 1.293, "PBE0": 1.313, "ωB97M-V": 1.32, "Hartree–Fock": 1.361, "MP2": 1.31, "CCSD(T)": 1.326, "ZBL": 1.406, "Kr–C": 1.382, "Molière": 1.453}, "formulas'_errors_in_%_of_r²SCAN's_distance": {"ZBL": 7.0, "Kr–C": 5.2, "Molière": 10.6}, "of_the_methods_but_Hartree–Fock": {"spread_in_%_of_r²SCAN's_distance": 2.5, "against_ZBL": "all stop the atoms closer together"}}, {"energy_eV": 100, "distance_Å": {"r²SCAN": 1.046, "LDA": 1.038, "PBE0": 1.046, "ωB97M-V": 1.049, "Hartree–Fock": 1.063, "MP2": 1.046, "CCSD(T)": 1.051, "ZBL": 1.073, "Kr–C": 1.068, "Molière": 1.146}, "formulas'_errors_in_%_of_r²SCAN's_distance": {"ZBL": 2.6, "Kr–C": 2.1, "Molière": 9.6}, "of_the_methods_but_Hartree–Fock": {"spread_in_%_of_r²SCAN's_distance": 1.2, "against_ZBL": "all stop the atoms closer together"}}, {"energy_eV": 300, "distance_Å": {"r²SCAN": 0.81, "LDA": 0.807, "PBE0": 0.81, "ωB97M-V": 0.811, "Hartree–Fock": 0.815, "MP2": 0.81, "CCSD(T)": 0.812, "ZBL": 0.811, "Kr–C": 0.81, "Molière": 0.881}, "formulas'_errors_in_%_of_r²SCAN's_distance": {"ZBL": 0.1, "Kr–C": 0.0, "Molière": 8.8}, "of_the_methods_but_Hartree–Fock": {"spread_in_%_of_r²SCAN's_distance": 0.6, "against_ZBL": "they disagree on the sign"}}, {"energy_eV": 1000, "distance_Å": {"r²SCAN": 0.569, "LDA": 0.567, "PBE0": 0.569, "ωB97M-V": 0.569, "Hartree–Fock": 0.57, "MP2": 0.569, "CCSD(T)": 0.569, "ZBL": 0.567, "Kr–C": 0.568, "Molière": 0.614}, "formulas'_errors_in_%_of_r²SCAN's_distance": {"ZBL": -0.3, "Kr–C": -0.1, "Molière": 8.0}, "of_the_methods_but_Hartree–Fock": {"spread_in_%_of_r²SCAN's_distance": 0.4, "against_ZBL": "all stop the atoms farther apart"}}, {"energy_eV": 3000, "distance_Å": {"r²SCAN": 0.39, "LDA": 0.3895, "PBE0": 0.3899, "ωB97M-V": 0.3901, "Hartree–Fock": 0.3904, "ZBL": 0.3882, "Kr–C": 0.3893, "Molière": 0.4061}, "formulas'_errors_in_%_of_r²SCAN's_distance": {"ZBL": -0.5, "Kr–C": -0.2, "Molière": 4.1}, "of_the_methods_but_Hartree–Fock": {"spread_in_%_of_r²SCAN's_distance": 0.2, "against_ZBL": "all stop the atoms farther apart"}}]}, "momentum_transfer_cross_section": {"about": "The classical scattering integral of 1 − cos θ over the impact area, at that energy in the centre-of-mass frame, by our own quadrature. A calculated curve counts only where it's positive, so the pair's attraction is left out. The nuclear stopping is the energy that the moving atom loses to one at rest, integrated over the impact area, and so is that area times half its loss in a head-on collision. It's for the elements' mean masses, and leaves out electronic stopping.", "values": [{"energy_eV": 100, "area_Å²": {"r²SCAN": 4.01, "LDA": 3.95, "PBE0": 4.01, "ωB97M-V": 4.03, "MP2": 4.01, "CCSD(T)": 4.06, "ZBL": 4.27, "Kr–C": 4.21, "Molière": 4.78}, "formulas'_errors_in_%_of_r²SCAN's_area": {"ZBL": 6.4, "Kr–C": 5.1, "Molière": 19.2}, "nuclear_stopping": {"Sc on Zr": {"energy_in_the_laboratory_eV": 149, "eV_Å²": {"r²SCAN": 265.0, "ZBL": 282.0}}, "Zr on Sc": {"energy_in_the_laboratory_eV": 303, "eV_Å²": {"r²SCAN": 537.0, "ZBL": 572.0}}}}, {"energy_eV": 300, "area_Å²": {"r²SCAN": 2.47, "LDA": 2.45, "PBE0": 2.47, "ωB97M-V": 2.48, "MP2": 2.47, "CCSD(T)": 2.48, "ZBL": 2.51, "Kr–C": 2.5, "Molière": 2.94}, "formulas'_errors_in_%_of_r²SCAN's_area": {"ZBL": 1.5, "Kr–C": 1.3, "Molière": 18.8}, "nuclear_stopping": {"Sc on Zr": {"energy_in_the_laboratory_eV": 448, "eV_Å²": {"r²SCAN": 490.0, "ZBL": 497.0}}, "Zr on Sc": {"energy_in_the_laboratory_eV": 909, "eV_Å²": {"r²SCAN": 994.0, "ZBL": 1010.0}}}}, {"energy_eV": 1000, "area_Å²": {"r²SCAN": 1.3, "LDA": 1.29, "PBE0": 1.3, "ωB97M-V": 1.3, "MP2": 1.3, "CCSD(T)": 1.3, "ZBL": 1.28, "Kr–C": 1.29, "Molière": 1.52}, "formulas'_errors_in_%_of_r²SCAN's_area": {"ZBL": -1.4, "Kr–C": -1.2, "Molière": 17.0}, "nuclear_stopping": {"Sc on Zr": {"energy_in_the_laboratory_eV": 1493, "eV_Å²": {"r²SCAN": 859.0, "ZBL": 846.0}}, "Zr on Sc": {"energy_in_the_laboratory_eV": 3029, "eV_Å²": {"r²SCAN": 1740.0, "ZBL": 1720.0}}}}, {"energy_eV": 3000, "area_Å²": {"r²SCAN": 0.634, "LDA": 0.631, "PBE0": 0.633, "ωB97M-V": 0.634, "ZBL": 0.63, "Kr–C": 0.634, "Molière": 0.719}, "formulas'_errors_in_%_of_r²SCAN's_area": {"ZBL": -0.6, "Kr–C": 0.0, "Molière": 13.4}, "nuclear_stopping": {"Sc on Zr": {"energy_in_the_laboratory_eV": 4478, "eV_Å²": {"r²SCAN": 1250.0, "ZBL": 1250.0}}, "Zr on Sc": {"energy_in_the_laboratory_eV": 9088, "eV_Å²": {"r²SCAN": 2550.0, "ZBL": 2530.0}}}}]}, "electronic_states": {"about": "In r²SCAN. The screening is the energy as a share of the bare nuclei's repulsion. The spin is the excess of electrons with one spin over those with the other, or 2S. Where S² is well over S(S + 1), the determinant mixes several spin states, and its spin needn't be the true ground state's. Other methods' spins are given where their lowest configuration's differs. A dipole is positive if the second atom's end is. The next configuration's energy is over the lowest's, and is given only where one that was run lies within 1 eV. It has to differ in its numbers of σ, π, δ or φ electrons, or of doubly filled orbitals.", "values": [{"distance_Å": 0.25, "screening": 0.184, "electrons": "24 σ, 25 π, 12 δ", "spin": 1, "S²": 0.86, "highest_filled_level_eV": -3.95, "dipole_D": 1.92, "spin_in_other_methods": {"Hartree–Fock": 3}, "next_configuration_eV": 0.63, "starts_tried": 25}, {"distance_Å": 0.3, "screening": 0.146, "electrons": "25 σ, 26 π, 10 δ", "spin": 5, "S²": 8.75, "highest_filled_level_eV": -5.21, "dipole_D": 1.88, "next_configuration_eV": 0.63, "starts_tried": 21}, {"distance_Å": 0.35, "screening": 0.117, "electrons": "27 σ, 26 π, 8 δ", "spin": 3, "S²": 3.76, "highest_filled_level_eV": -4.54, "dipole_D": -0.3, "next_configuration_eV": 0.19, "starts_tried": 19}, {"distance_Å": 0.4, "screening": 0.0923, "electrons": "27 σ, 26 π, 8 δ", "spin": 3, "S²": 3.76, "highest_filled_level_eV": -4.47, "dipole_D": -1.07, "starts_tried": 16}, {"distance_Å": 0.45, "screening": 0.074, "electrons": "27 σ, 26 π, 8 δ", "spin": 3, "S²": 3.76, "highest_filled_level_eV": -4.21, "dipole_D": -2.09, "next_configuration_eV": 0.75, "starts_tried": 16}, {"distance_Å": 0.5, "screening": 0.0606, "electrons": "26 σ, 27 π, 8 δ", "spin": 1, "S²": 0.77, "highest_filled_level_eV": -3.94, "dipole_D": 1.46, "spin_in_other_methods": {"Hartree–Fock": 3}, "next_configuration_eV": 0.35, "starts_tried": 11}, {"distance_Å": 0.6, "screening": 0.0421, "electrons": "25 σ, 28 π, 8 δ", "spin": 1, "S²": 0.76, "highest_filled_level_eV": -4.98, "dipole_D": 2.37, "starts_tried": 9}, {"distance_Å": 0.7, "screening": 0.0298, "electrons": "25 σ, 28 π, 8 δ", "spin": 1, "S²": 0.76, "highest_filled_level_eV": -4.29, "dipole_D": 2.51, "starts_tried": 7}, {"distance_Å": 0.8, "screening": 0.0208, "electrons": "25 σ, 28 π, 8 δ", "spin": 1, "S²": 0.76, "highest_filled_level_eV": -5.14, "dipole_D": 2.28, "next_configuration_eV": 0.68, "starts_tried": 9}, {"distance_Å": 0.9, "screening": 0.0144, "electrons": "26 σ, 27 π, 8 δ", "spin": 1, "S²": 0.75, "highest_filled_level_eV": -4.51, "dipole_D": 1.15, "starts_tried": 16}, {"distance_Å": 1.0, "screening": 0.0102, "electrons": "27 σ, 26 π, 8 δ", "spin": 3, "S²": 3.76, "highest_filled_level_eV": -3.94, "dipole_D": 0.23, "next_configuration_eV": 0.29, "starts_tried": 22}, {"distance_Å": 1.1, "screening": 0.00713, "electrons": "28 σ, 26 π, 7 δ", "spin": 3, "S²": 3.76, "highest_filled_level_eV": -3.73, "dipole_D": 0.43, "next_configuration_eV": 0.6, "starts_tried": 20}, {"distance_Å": 1.2, "screening": 0.005, "electrons": "28 σ, 26 π, 7 δ", "spin": 3, "S²": 3.76, "highest_filled_level_eV": -2.87, "dipole_D": 0.42, "spin_in_other_methods": {"Hartree–Fock": 5}, "next_configuration_eV": 0.07, "starts_tried": 24}, {"distance_Å": 1.3, "screening": 0.00344, "electrons": "28 σ, 27 π, 6 δ", "spin": 3, "S²": 3.76, "highest_filled_level_eV": -2.91, "dipole_D": -0.05, "spin_in_other_methods": {"Hartree–Fock": 5}, "next_configuration_eV": 0.29, "starts_tried": 19}, {"distance_Å": 1.4, "screening": 0.0023, "electrons": "28 σ, 27 π, 6 δ", "spin": 3, "S²": 3.77, "highest_filled_level_eV": -2.71, "dipole_D": -0.38, "spin_in_other_methods": {"ωB97M-V": 1, "Hartree–Fock": 5}, "next_configuration_eV": 0.18, "starts_tried": 18}, {"distance_Å": 1.5, "screening": 0.00146, "electrons": "28 σ, 28 π, 5 δ", "spin": 1, "S²": 0.76, "highest_filled_level_eV": -2.8, "dipole_D": -0.98, "spin_in_other_methods": {"Hartree–Fock": 5}, "next_configuration_eV": 0.07, "starts_tried": 18}, {"distance_Å": 1.6, "screening": 0.000848, "electrons": "28 σ, 28 π, 5 δ", "spin": 1, "S²": 0.76, "highest_filled_level_eV": -2.63, "dipole_D": -1.13, "spin_in_other_methods": {"Hartree–Fock": 5}, "next_configuration_eV": 0.29, "starts_tried": 20}, {"distance_Å": 1.8, "screening": 0.000139, "electrons": "28 σ, 28 π, 5 δ", "spin": 1, "S²": 0.77, "highest_filled_level_eV": -2.5, "dipole_D": -1.08, "next_configuration_eV": 0.25, "starts_tried": 19}, {"distance_Å": 2.0, "screening": -0.000163, "electrons": "29 σ, 28 π, 4 δ", "spin": 1, "S²": 0.76, "highest_filled_level_eV": -3.17, "dipole_D": -1.3, "spin_in_other_methods": {"Hartree–Fock": 7}, "next_configuration_eV": 0.17, "starts_tried": 19}, {"distance_Å": 2.2, "screening": -0.000277, "electrons": "29 σ, 27 π, 5 δ", "spin": 3, "S²": 4.01, "highest_filled_level_eV": -3.16, "dipole_D": -0.18, "spin_in_other_methods": {"LDA": 1, "PBE0": 1, "ωB97M-V": 1, "Hartree–Fock": 7, "MP2": 5, "CCSD(T)": 1}, "next_configuration_eV": 0.01, "starts_tried": 22}]}, "convergence_with_the_basis": [{"distance_Å": 0.4, "r²SCAN_eV": {"double_zeta": 2812.5, "triple_zeta": 2791.8, "quadruple_zeta": 2789.6}, "triple_over_quadruple_in_%": 0.1}, {"distance_Å": 0.8, "r²SCAN_eV": {"double_zeta": 319.3, "triple_zeta": 315.0, "quadruple_zeta": 314.1}, "triple_over_quadruple_in_%": 0.3}, {"distance_Å": 1.3, "r²SCAN_eV": {"double_zeta": 32.88, "triple_zeta": 32.0, "quadruple_zeta": 31.78}, "triple_over_quadruple_in_%": 0.7}, {"distance_Å": 1.6, "r²SCAN_eV": {"double_zeta": 6.671, "triple_zeta": 6.41, "quadruple_zeta": 6.363}, "triple_over_quadruple_in_%": 0.7}], "against_VASP": {"about": "How close VASP's PAW files can come. These are other runs than those above: r²SCAN without spin and with Fermi smearing of 0.3 eV, for the pair and its atoms, so that both codes treat spin and occupations alike. The values are free energies. VASP had its PBE-made files, a cubic box of 11 Å and the stated cutoff. Its error is against PySCF with all electrons, and includes those of its frozen cores, its overlapping spheres, its cutoff and its box, and that of PySCF's basis. The box's reached 3.5% in tests with Cs, at 3 eV. VASP's error is given as a percentage only where the all-electron repulsion is over 3 eV. A null is a run that didn't converge or finish, as VASP's may not where its spheres overlap far.", "values": [{"distance_Å": 0.9, "all_electrons_eV": 192.6, "VASP_eV": {"Sc and Zr_sv at 400 eV": 93.34, "Sc_sv and Zr_sv at 400 eV": 176.2, "Sc_sv_GW and Zr_sv_GW at 900 eV": 199.0}, "error_in_%": {"Sc and Zr_sv at 400 eV": -51.5, "Sc_sv and Zr_sv at 400 eV": -8.5, "Sc_sv_GW and Zr_sv_GW at 900 eV": 3.3}}, {"distance_Å": 1.0, "all_electrons_eV": 122.6, "VASP_eV": {"Sc and Zr_sv at 400 eV": 68.18, "Sc_sv and Zr_sv at 400 eV": 116.0, "Sc_sv_GW and Zr_sv_GW at 900 eV": 126.3}, "error_in_%": {"Sc and Zr_sv at 400 eV": -44.4, "Sc_sv and Zr_sv at 400 eV": -5.4, "Sc_sv_GW and Zr_sv_GW at 900 eV": 3.0}}, {"distance_Å": 1.1, "all_electrons_eV": 78.1, "VASP_eV": {"Sc and Zr_sv at 400 eV": 54.11, "Sc_sv and Zr_sv at 400 eV": 78.43, "Sc_sv_GW and Zr_sv_GW at 900 eV": 79.81}, "error_in_%": {"Sc and Zr_sv at 400 eV": -30.7, "Sc_sv and Zr_sv at 400 eV": 0.4, "Sc_sv_GW and Zr_sv_GW at 900 eV": 2.2}}, {"distance_Å": 1.2, "all_electrons_eV": 49.75, "VASP_eV": {"Sc and Zr_sv at 400 eV": 43.27, "Sc_sv and Zr_sv at 400 eV": 52.72, "Sc_sv_GW and Zr_sv_GW at 900 eV": 50.37}, "error_in_%": {"Sc and Zr_sv at 400 eV": -13.0, "Sc_sv and Zr_sv at 400 eV": 6.0, "Sc_sv_GW and Zr_sv_GW at 900 eV": 1.2}}, {"distance_Å": 1.3, "all_electrons_eV": 31.3, "VASP_eV": {"Sc and Zr_sv at 400 eV": 32.31, "Sc_sv and Zr_sv at 400 eV": 34.27, "Sc_sv_GW and Zr_sv_GW at 900 eV": 31.43}, "error_in_%": {"Sc and Zr_sv at 400 eV": 3.2, "Sc_sv and Zr_sv at 400 eV": 9.5, "Sc_sv_GW and Zr_sv_GW at 900 eV": 0.4}}, {"distance_Å": 1.4, "all_electrons_eV": 19.03, "VASP_eV": {"Sc and Zr_sv at 400 eV": 22.13, "Sc_sv and Zr_sv at 400 eV": 21.17, "Sc_sv_GW and Zr_sv_GW at 900 eV": 18.98}, "error_in_%": {"Sc and Zr_sv at 400 eV": 16.3, "Sc_sv and Zr_sv at 400 eV": 11.2, "Sc_sv_GW and Zr_sv_GW at 900 eV": -0.3}}, {"distance_Å": 1.5, "all_electrons_eV": 10.86, "VASP_eV": {"Sc and Zr_sv at 400 eV": 13.81, "Sc_sv and Zr_sv at 400 eV": 12.22, "Sc_sv_GW and Zr_sv_GW at 900 eV": 10.75}, "error_in_%": {"Sc and Zr_sv at 400 eV": 27.2, "Sc_sv and Zr_sv at 400 eV": 12.6, "Sc_sv_GW and Zr_sv_GW at 900 eV": -1.0}}, {"distance_Å": 1.6, "all_electrons_eV": 5.469, "VASP_eV": {"Sc and Zr_sv at 400 eV": 7.604, "Sc_sv and Zr_sv at 400 eV": 6.351, "Sc_sv_GW and Zr_sv_GW at 900 eV": 5.375}, "error_in_%": {"Sc and Zr_sv at 400 eV": 39.0, "Sc_sv and Zr_sv at 400 eV": 16.1, "Sc_sv_GW and Zr_sv_GW at 900 eV": -1.7}}, {"distance_Å": 1.8, "all_electrons_eV": -0.088, "VASP_eV": {"Sc and Zr_sv at 400 eV": 0.589, "Sc_sv and Zr_sv at 400 eV": 0.312, "Sc_sv_GW and Zr_sv_GW at 900 eV": -0.134}}, {"distance_Å": 2.0, "all_electrons_eV": -1.968, "VASP_eV": {"Sc and Zr_sv at 400 eV": -1.934, "Sc_sv and Zr_sv at 400 eV": -1.804, "Sc_sv_GW and Zr_sv_GW at 900 eV": -1.991}}, {"distance_Å": 2.2, "all_electrons_eV": -2.482, "VASP_eV": {"Sc and Zr_sv at 400 eV": -2.607, "Sc_sv and Zr_sv at 400 eV": -2.412, "Sc_sv_GW and Zr_sv_GW at 900 eV": -2.49}}]}, "notes_on_the_results": {"doubts": ["At 1.5, 1.6 Å MP2 is over 1.5 eV and over 10% from CCSD(T), so its second order isn't enough there."]}, "run_times": ["a free atom's levels in PySCF, in r²SCAN and then Hartree–Fock, to choose its frozen core, 2 runs (1 atoms): 7 to 15 s each on 16 vCPUs (AMD EPYC).", "all-electron runs of a free atom in PySCF: a search of its configurations in r²SCAN, and then LDA, PBE0, ωB97M-V, Hartree–Fock, MP2 and CCSD(T), 2 runs (1 atoms): 42 to 186 s each on 16 vCPUs (AMD EPYC, Intel Xeon).", "all-electron runs of the pair at each distance in PySCF: a search of its configurations in r²SCAN, and then LDA, PBE0, ωB97M-V, Hartree–Fock, MP2 and CCSD(T) (2 atoms): 10,935 s on 32 vCPUs (Intel Xeon).", "a search of the pair's configurations, in all-electron Hartree–Fock in PySCF (2 atoms): 3,750 s on 16 vCPUs (AMD EPYC).", "all-electron runs of a free atom in PySCF, from each high-spin filling of its s and d orbitals: r²SCAN, LDA, PBE0, ωB97M-V, Hartree–Fock, MP2 and CCSD(T), 2 runs (1 atoms): 57 to 259 s each on 16 vCPUs (AMD EPYC).", "all-electron r²SCAN single points without spin in PySCF, of the pair and its atoms (2 atoms): 176 s on 16 vCPUs (AMD EPYC)."]}